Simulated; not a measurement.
{"formula": "MgGa2Se4", "space_group": "I-42m", "property": "orbital make-up of the electronic states", "method": {"name": "r²SCAN+rVV10, with Löwdin's projections of the states", "program": "our DFT code", "known_error": "In our tests on 61 crystals, our DFT code and VASP agreed within 0.05 eV on a centre and 1 point on a share nine times in ten, but another choice of orbitals often changes a share by 10 to 60% of itself, and typically moves a centre by 0.1 eV, or by 0.3 for an early metal's d and 0.7 for a metal's p."}, "notes": ["Our DFT code projects the states on free atoms' orbitals, made orthogonal by Löwdin's method, and our own script averages over energy, so counts and shares are approximate.", "A shell's centre is the mean energy of the middle 80% of its filled states, over all its element's atoms, and its marks are the means around their 10% and 90% points. Its count includes its share of the bonds, so a formally empty shell has one too.", "Energies are from the valence-band top, and states are counted down to −17 eV. A shell may have gaps between its marks, so its centre is a mean and needn't be a level. Weight in a distant band can pull a mark far out, and the centre too.", "The shares of the highest filled and the lowest empty state are means over any states that are degenerate with them. Those within 0.3 eV can differ, since a flatter band nearby can outweigh that state.", "The rest of the states lies in shells that aren't named, such as most elements' outer s, or in no orbital, as between the atoms. Most metals' empty p shells aren't projected on, so their neighbours' counts and shares take in part of that weight.", "These states are calculated without spin–orbit coupling, which would split Se 4p.", "The remaining notes are on the crystal's structure and ground state.", "The gap in r²SCAN+rVV10 is typically 20 to 30% too narrow, by our tests."], "caution": "The crystal's structure or ground state is in some doubt; see the notes after the results.", "structure": {"cell": {"a": 5.457, "c": 11.683}, "sites": [["Mg", "2a", 0, 0, 0], ["Ga", "4d", 0, 0.5, 0.25], ["Se", "8i", 0.2281, 0.2281, 0.375]], "relaxed_in": "r²SCAN+rVV10", "starting_structure": "a calculated one from the Alexandria database"}, "values": {"filled_shells": {"Ga 4s": {"electrons_per_atom": 1.0, "centre_eV": -7.0, "lower_mark_eV": -13.1, "upper_mark_eV": -4.6}, "Ga 4p": {"electrons_per_atom": 1.7, "centre_eV": null, "lower_mark_eV": null, "upper_mark_eV": -1.7}, "Se 4p": {"electrons_per_atom": 4.7, "centre_eV": -2.21, "lower_mark_eV": -5.0, "upper_mark_eV": -0.5}}, "shares_within_0.3_eV_of_the_valence_band_top_percent": {"Se 4p": 95, "Ga 4p": 1, "the rest": 3}, "shares_within_0.3_eV_of_the_conduction_band_bottom_percent": {"Ga 4s": 40, "Se 4p": 31, "Ga 4p": 2, "the rest": 26}, "shares_of_the_highest_filled_state_percent": {"Se 4p": 96, "Ga 4p": 1, "the rest": 3}, "shares_of_the_lowest_empty_state_percent": {"Ga 4s": 43, "Se 4p": 28, "the rest": 29}}, "ground_state": {"method": "r²SCAN+rVV10", "program": "our DFT code", "energy_above_hull_meV_per_atom": 17, "magnetic_order": "none"}, "notes_on_the_results": {"notes": ["Part of Ga 4p lies far down, among the s bands, which pull its lower mark down to −12.6 eV, and can pull its centre too, which comes out at −5.42 eV, so neither is given as a value.", "The remaining notes are on the crystal's structure and ground state.", "The crystal lies 17 meV per atom above another structure of this formula, one built by analogy with a form of ZnGa₂Se₄, in space group I-4."]}, "run_times": {"this_property": ["Our DFT code, r²SCAN+rVV10 single point with density of states (7 atoms, 5×5×5 k-mesh, 11×11×11 k-mesh for the density of states): 18 s on 16 vCPUs (AMD EPYC)."]}}